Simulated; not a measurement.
{"formula": "DyAgGe", "space_group": "P-62m", "property": "electric field gradients and quadrupole couplings", "method": {"name": "r²SCAN", "program": "our DFT code", "known_error": "In our tests on 74 crystals, 83 quadrupole couplings of various elements lay typically 10% from the measured ones, and within 25% four times in five, though small ones can be far off."}, "notes": ["The gradients are for atoms at rest. Vzz is the tensor's principal value of largest size. A coupling is the size of eQVzz/h, for the isotope's tabulated quadrupole moment Q (Stone, IAEA, INDC(NDS)-0833, 2021). A site's number counts its element's sites in the structure's order.", "In our tests on five metals of lanthanides with 4f in the core, each relaxed in both codes, our DFT code's and VASP's gradients at atoms other than the lanthanide and Pt differed by up to a quarter, and small ones and their asymmetries by more.", "Any hyperfine field from the 4f moments of Dy is left out.", "The remaining notes are on the crystal's structure and ground state.", "Dy is calculated as trivalent, with its 4f electrons held in the core, so their moment and levels are left out. Its PAW file is pslibrary's, regenerated with an added f projector that was set by agreement with VASP."], "caution": "Some of these results are doubtful; see the notes after them.", "structure": {"cell": {"a": 7.124, "c": 4.192}, "sites": [["Dy", "3f", 0.415, 0, 0], ["Ag", "3g", 0.7486, 0, 0.5], ["Ge", "1a", 0, 0, 0], ["Ge", "2d", "1/3", "2/3", 0.5]], "relaxed_in": "r²SCAN", "starting_structure": "a measured one from the Crystallography Open Database"}, "values": {"sites": {"Dy": {"Vzz_1e21_V_per_m2": null}, "Ag": {"Vzz_1e21_V_per_m2": -1.61, "asymmetry": 0.17}, "Ge1": {"Vzz_1e21_V_per_m2": 4.9, "asymmetry": 0.0, "Vzz_axis": "along c", "isotope": "73Ge", "quadrupole_coupling_size_MHz": 23.2, "highest_NQR_line_MHz": 3.87}, "Ge2": {"Vzz_1e21_V_per_m2": -7.18, "asymmetry": 0.0, "Vzz_axis": "along c", "isotope": "73Ge", "quadrupole_coupling_size_MHz": 34.0, "highest_NQR_line_MHz": 5.67}}}, "ground_state": {"method": "r²SCAN", "program": "our DFT code", "energy_above_hull_meV_per_atom": 0, "magnetic_order_without_4f_moments": "none"}, "notes_on_the_results": {"notes": ["In 10²¹ V/m², Vzz comes out as +6.74 (asymmetry 0.50) at Dy. That isn't given as a value, since the 4f electrons are frozen as a round shell, which leaves out their own gradient.", "By Löwdin's projections, Ge1's p orbital along the axis of Vzz holds 1.15 electrons, and the two across it 1.17 each on average; Ge2's p orbital along the axis of Vzz holds 1.17 electrons, and the two across it 1.14 each on average. These counts move charge from anions to cations, so they compare only between sites with like neighbours, and to about 0.03 electron. In our tests an imbalance of under 0.2 electron followed the gradient poorly.", "At Ag, a coarser mesh of k-points may change the gradient by up to a quarter, or by 0.04 × 10²¹ V/m² where it is small.", "The remaining notes are on the crystal's structure and ground state.", "Learned potentials relaxed some other structures of this formula and put them higher, and DFT didn't calculate them, so one may still be lower."]}, "run_times": {"this_property": ["Our DFT code, r²SCAN single point with electric field gradients (9 atoms, 2,880 k-points): 25 s on 16 vCPUs (AMD EPYC).", "Our DFT code, r²SCAN single point with electric field gradients (9 atoms, 1,215 k-points): 37 s on 4 vCPUs (AMD EPYC).", "Our DFT code, r²SCAN single point (9 atoms, 588 k-points): 46 s on 4 vCPUs (AMD EPYC).", "Together these used 12 vCPU-minutes."]}}